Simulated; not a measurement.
{"material": "amorphous Hf₅₅Y₃₉Al₆ oxide", "family": "amorphous high-κ oxides", "design": {"base": "Hf", "second": "Al", "second_percent": 6, "third": "Y", "third_percent": 39, "fourth": null, "fourth_percent": 0, "nitrogen": 0}, "nominal_atomic_percent": {"Al": 2.16, "Hf": 19.82, "O": 63.96, "Y": 14.05}, "method": "One cell of this glass, which learned potentials quenched from the melt and DFT then relaxed. One cell's values scatter about the glass's. Springs kept the hot anions from pairing. So fast a quench leaves more disorder than a real glass has, and the composition may really crystallise or unmix. VASP then calculated the cells in r²SCAN+rVV10 at one k-point, without spin. A cell counts as relaxed if no force is over 0.15 eV/Å. A learned potential proposes how the ions follow a strain or a field, and directions in which it slides are pinned. That can leave one cell's modulus a fifth too high. The moduli are Voigt's averages, an upper bound. Neighbours are counted within 1.32 times the cation's usual distance to its three nearest anions, and their means are over the cations. The mean bond length averages each kind of bond's median. The formation energy is from the elements' crystals and molecules, whose runs had their own cutoff and k-meshes, with no correction. The electrons' responses are plain r²SCAN's. The spectrum is of independent electrons on a finer mesh, with the empty bands raised by HSE06's shift. Tauc's line is fitted where α is 30,000 to 200,000 per cm, and no gap is given where it ends well below the cells' lowest transitions. The index is at 633 nm, from ε∞ in a finite field, with that spectrum's dispersion.", "check_against_measurements": {"summary": "Against measurements on dense films and bulk glasses of oxides and oxynitrides, this method's mean error, and its root-mean-square error in a change, were: density 1% low and 5% (45 cases); Young's modulus 18% low and 21% (29 cases); index 1% high and 3% (34 cases); dielectric constant κ 3% low and 37% (76 cases); Tauc gap 13% low and 23% (31 cases, and 1 with no value). Over amorphous materials of all sorts, they were 1% high and 2% for 50 bond lengths, and 1% high and 13% for 53 coordination numbers. No formation energy or thermal conductivity was compared.", "properties": {"density": {"bar": "met", "least_change_taken_as_resolved": "12%"}, "Young's modulus": {"bar": "missed, with an error in a change of 21% (23% among films), against a bar of 11% and 64% for predicting no change", "least_change_taken_as_resolved": "26%"}, "refractive index": {"bar": "missed, with an error in a change of 4.1% among films, against a bar of 3.5% and 19% for predicting no change", "least_change_taken_as_resolved": "7%"}, "dielectric constant κ": {"bar": "missed, with an error in a change of 37% (45% among films), against a bar of 15% and 90% for predicting no change", "least_change_taken_as_resolved": "57%"}, "Tauc gap": {"bar": "missed, with an error in a change of 23%, against a bar of 9% and 39% for predicting no change", "least_change_taken_as_resolved": "26%"}, "mean bond length": {"bar": "missed, with an error in a change of 2.7% among films, against a bar of 2% and 22% for predicting no change", "least_change_taken_as_resolved": "4%"}, "mean coordination number": {"bar": "missed, with an error in a change of 13% (15% among films), against a bar of 10% and 69% for predicting no change", "least_change_taken_as_resolved": "17%"}}}, "atoms_in_the_cell": {"Al": 2, "Hf": 20, "O": 64, "Y": 14}, "density_g_per_cm3": 7.512, "youngs_modulus_gpa": 126.341, "mean_coordination": 6.361, "mean_bond_length_angstrom": 2.183, "formation_energy_ev_per_atom": -3.754, "static_dielectric_constant": 19.646, "refractive_index": 2.025, "tauc_gap_ev": 5.512, "bulk_modulus_gpa": 120.529, "shear_modulus_gpa": 47.665, "electronic_dielectric_constant": 3.984, "hse06_gap_between_levels_at_gamma_ev": 5.418, "failures": [], "structure_from_the_learned_potential": {"cubic_cell_side_angstrom": 10.931, "positions_angstrom": {"Al": [[8.012, 6.665, 8.292], [5.705, 2.139, 5.294]], "Hf": [[8.122, 2.995, 7.866], [5.208, 7.706, 5.82], [10.776, 9.952, 6.088], [3.486, 10.805, 5.509], [6.066, 3.2, 2.605], [0.719, 1.992, 3.792], [9.765, 0.607, 9.326], [4.725, 6.335, 2.299], [4.797, 3.639, 10.578], [6.505, 0.151, 10.78], [2.762, 8.982, 0.387], [4.698, 1.467, 8.058], [5.558, 4.641, 7.465], [1.633, 4.35, 1.431], [10.287, 8.269, 9.081], [9.854, 10.259, 1.588], [8.803, 2.438, 1.014], [7.882, 7.669, 0.878], [0.188, 7.243, 1.259], [9.533, 4.92, 3.248]], "O": [[2.748, 4.156, 10.694], [1.632, 3.263, 5.011], [7.12, 2.896, 6.113], [9.785, 6.211, 8.863], [9.902, 3.624, 7.323], [8.056, 3.856, 2.284], [2.871, 0.911, 7.243], [8.956, 7.959, 7.37], [3.051, 5.151, 2.599], [4.462, 10.391, 3.875], [4.213, 7.541, 4.008], [0.488, 1.924, 9.079], [0.434, 5.55, 2.649], [1.032, 8.23, 10.463], [9.195, 5.967, 4.838], [2.824, 10.387, 9.798], [8.471, 0.474, 0.258], [6.605, 7.243, 2.386], [0.14, 10.092, 8.081], [9.662, 8.438, 0.228], [4.733, 5.774, 6.089], [2.376, 10.631, 1.401], [3.869, 1.965, 9.798], [10.795, 8.894, 2.692], [6.726, 2.448, 0.596], [5.982, 0.081, 8.836], [1.691, 2.394, 2.012], [6.636, 9.098, 0.043], [8.627, 1.041, 7.503], [5.574, 4.911, 3.463], [4.417, 2.905, 1.473], [9.982, 3.186, 4.171], [10.905, 1.011, 5.547], [6.85, 1.743, 3.821], [4.509, 2.571, 4.068], [7.575, 6.735, 10.072], [4.523, 3.105, 6.634], [8.125, 9.412, 2.322], [4.467, 8.091, 1.081], [4.513, 5.252, 9.003], [1.814, 6.131, 5.31], [2.026, 7.684, 1.893], [6.051, 3.002, 8.79], [8.861, 10.182, 5.412], [9.811, 1.116, 2.567], [2.22, 0.745, 4.185], [5.312, 0.101, 1.37], [4.172, 9.143, 6.661], [0.984, 7.521, 7.936], [6.771, 8.573, 5.046], [0.75, 5.675, 0.001], [3.449, 7.85, 9.436], [10.909, 0.055, 10.915], [5.305, 5.44, 0.555], [1.841, 9.577, 5.735], [10.733, 8.123, 5.246], [7.511, 5.035, 7.783], [10.473, 3.522, 0.834], [9.202, 6.668, 2.084], [1.294, 4.588, 7.975], [8.903, 2.605, 9.79], [8.767, 9.797, 9.077], [5.402, 0.644, 6.204], [6.343, 7.516, 7.75]], "Y": [[2.406, 9.248, 8.066], [5.834, 9.319, 2.683], [7.468, 9.76, 7.283], [8.699, 1.52, 4.984], [10.899, 6.099, 6.509], [1.104, 2.553, 7.04], [1.912, 1.189, 10.667], [5.411, 7.26, 9.969], [10.573, 4.195, 9.547], [1.791, 7.869, 4.115], [3.653, 1.063, 2.525], [3.384, 4.563, 4.74], [2.286, 5.987, 9.28], [8.793, 8.095, 4.165]]}}, "structure_relaxed_by_dft": {"cubic_cell_side_angstrom": 10.921, "positions_angstrom": {"Al": [[8.002, 6.668, 8.283], [5.701, 2.123, 5.291]], "Hf": [[8.11, 3.018, 7.893], [5.197, 7.692, 5.806], [10.765, 9.925, 6.081], [3.481, 10.789, 5.502], [6.066, 3.204, 2.609], [0.702, 1.97, 3.779], [9.757, 0.605, 9.299], [4.718, 6.338, 2.29], [4.803, 3.635, 10.56], [6.498, 0.176, 10.774], [2.761, 8.971, 0.387], [4.684, 1.452, 8.054], [5.552, 4.593, 7.424], [1.639, 4.346, 1.428], [10.273, 8.258, 9.078], [9.853, 10.238, 1.569], [8.81, 2.424, 1.026], [7.872, 7.67, 0.883], [0.195, 7.233, 1.258], [9.532, 4.914, 3.235]], "O": [[2.743, 4.141, 10.674], [1.619, 3.258, 4.99], [7.043, 2.951, 6.156], [9.782, 6.204, 8.856], [9.891, 3.627, 7.3], [8.051, 3.853, 2.268], [2.86, 0.87, 7.248], [8.952, 7.942, 7.354], [3.049, 5.15, 2.599], [4.481, 10.411, 3.874], [4.207, 7.557, 3.993], [0.483, 1.93, 9.06], [0.445, 5.554, 2.65], [1.022, 8.235, 10.463], [9.18, 5.952, 4.827], [2.831, 10.39, 9.796], [8.471, 0.465, 0.263], [6.6, 7.234, 2.394], [0.137, 10.086, 8.071], [9.65, 8.439, 0.23], [4.74, 5.76, 6.074], [2.355, 10.623, 1.403], [3.869, 1.961, 9.797], [10.796, 8.874, 2.681], [6.725, 2.414, 0.591], [5.982, 0.075, 8.83], [1.692, 2.395, 2.015], [6.635, 9.103, 0.044], [8.609, 1.07, 7.489], [5.57, 4.916, 3.457], [4.421, 2.909, 1.473], [9.966, 3.178, 4.166], [10.902, 0.997, 5.545], [6.875, 1.766, 3.853], [4.52, 2.569, 4.063], [7.578, 6.742, 10.059], [4.451, 3.073, 6.646], [8.125, 9.397, 2.31], [4.473, 8.087, 1.076], [4.518, 5.239, 8.975], [1.815, 6.113, 5.33], [2.041, 7.667, 1.886], [6.046, 2.987, 8.792], [8.857, 10.178, 5.408], [9.837, 1.114, 2.546], [2.215, 0.741, 4.187], [5.29, 0.102, 1.36], [4.159, 9.124, 6.648], [0.981, 7.522, 7.939], [6.764, 8.566, 5.047], [0.761, 5.671, 10.916], [3.437, 7.855, 9.442], [10.9, 0.05, 10.879], [5.296, 5.444, 0.542], [1.834, 9.559, 5.714], [10.717, 8.1, 5.239], [7.493, 5.044, 7.789], [10.478, 3.517, 0.85], [9.198, 6.65, 2.069], [1.293, 4.58, 7.967], [8.898, 2.612, 9.79], [8.759, 9.791, 9.053], [5.414, 0.63, 6.21], [6.347, 7.556, 7.751]], "Y": [[2.4, 9.257, 8.061], [5.826, 9.314, 2.675], [7.425, 9.742, 7.264], [8.701, 1.532, 5.054], [10.869, 6.078, 6.517], [1.118, 2.555, 7.024], [1.903, 1.197, 10.66], [5.415, 7.268, 9.945], [10.58, 4.186, 9.54], [1.776, 7.839, 4.111], [3.644, 1.066, 2.519], [3.366, 4.553, 4.732], [2.299, 5.978, 9.262], [8.774, 8.082, 4.163]]}}, "run_times": ["melt and quench on the learned potential PET-MAD-S 1.6 (with VASP's single points, to correct its pressure), 6 runs (97 to 100 atoms): 6,175 to 10,870 s each on 4 vCPUs (AMD EPYC).", "r²SCAN+rVV10 relaxation in VASP, 6 runs (97 to 100 atoms): 474 to 1,760 s each on 16 vCPUs (AMD EPYC).", "r²SCAN response to a field in VASP, 4 runs (97 to 100 atoms): 872 to 2,201 s each on 16 vCPUs (AMD EPYC, Intel Xeon).", "r²SCAN+rVV10 force constants in VASP, 4 runs (97 to 100 atoms): 725 to 944 s each on 16 vCPUs (AMD EPYC, Intel Xeon).", "r²SCAN+rVV10 elastic constants in VASP, 6 runs (97 to 100 atoms): 699 to 2,012 s each on 16 vCPUs (AMD EPYC, Intel Xeon).", "HSE06 levels in VASP, 4 runs (97 to 100 atoms): 222 to 334 s each on 16 vCPUs (AMD EPYC, Intel Xeon).", "r²SCAN optical spectrum in VASP, 4 runs (97 to 100 atoms): 671 to 1,182 s each on 16 vCPUs (AMD EPYC, Intel Xeon)."]}